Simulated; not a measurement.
{"formula": "C13H19ClO3", "space_group": "P-1", "property": "refractive index and optical absorption", "method": {"name": "r²SCAN+rVV10 by independent particles, moved to HSE06's gap, without excitons, local fields, phonons or spin–orbit coupling", "program": "dft", "known_error": "In our tests on three crystals of molecules or rare-gas atoms the refractive index was 6 to 9% too high, partly because their relaxed cells are denser than the measured ones."}, "notes": ["The onsets rest on HSE06's gap, which is too narrow in such crystals, and leave out excitons, which lower a real edge and so take back much of that error, or reverse it. In our two tests, that gap lay 0.3 and 0.4 eV above the measured edge of absorption.", "Coordinates of k are in the reciprocal axes of the conventional cell.", "The remaining notes are on the crystal's structure and ground state.", "In a crystal of molecules, the gap in r²SCAN+rVV10 was typically 35 to 45% narrower than by G₀W₀ in our tests."], "structure": {"cell": {"a": 8.009, "b": 8.152, "c": 10.759, "alpha": 103.38, "beta": 95.3, "gamma": 118.31}, "sites": [["C", "2i", 0.019, 0.3046, 0.2777], ["C", "2i", 0.0658, 0.7248, 0.1752], ["C", "2i", 0.0796, 0.4472, 0.661], ["C", "2i", 0.1045, 0.7092, 0.3127], ["C", "2i", 0.1476, 0.6579, 0.7397], ["C", "2i", 0.1633, 0.908, 0.4128], ["C", "2i", 0.1945, 0.4483, 0.2381], ["C", "2i", 0.2407, 0.8628, 0.135], ["C", "2i", 0.2725, 0.6631, 0.3273], ["C", "2i", 0.3539, 0.3976, 0.2492], ["C", "2i", 0.4024, 0.8134, 0.149], ["C", "2i", 0.4267, 0.3597, 0.1293], ["C", "2i", 0.4508, 0.8075, 0.2878], ["H", "2i", 0.0502, 0.4322, 0.5569], ["H", "2i", 0.0484, 0.9419, 0.3951], ["H", "2i", 0.0626, 0.3076, 0.3775], ["H", "2i", 0.1485, 0.4363, 0.1357], ["H", "2i", 0.1975, 0.4176, 0.6796], ["H", "2i", 0.1786, 0.8962, 0.5116], ["H", "2i", 0.1947, 0.8603, 0.0357], ["H", "2i", 0.1981, 0.6841, 0.8441], ["H", "2i", 0.2687, 0.7581, 0.7056], ["H", "2i", 0.3, 0.0302, 0.4089], ["H", "2i", 0.2955, 1.0109, 0.2012], ["H", "2i", 0.3059, 0.273, 0.0422], ["H", "2i", 0.3557, 0.6732, 0.0753], ["H", "2i", 0.3913, 0.6117, 0.4712], ["H", "2i", 0.4349, 0.2295, 0.7012], ["H", "2i", 0.4675, 0.0764, 0.8719], ["H", "2i", 0.5114, 0.2899, 0.1407], ["H", "2i", 0.5226, 0.5008, 0.1149], ["H", "2i", 0.51, 0.9529, 0.3589], ["O", "2i", 0.0977, 0.3672, 0.8965], ["O", "2i", 0.3221, 0.6808, 0.4619], ["O", "2i", 0.4192, 0.3917, 0.3543], ["Cl", "2i", 0.0609, 0.9453, 0.8222]], "relaxed_in": "r²SCAN+rVV10", "starting_structure": "a measured one from the Crystallography Open Database"}, "values": {"refractive_index_at_long_wavelengths": 1.64, "electronic_permittivity": 2.7, "refractive_index_at_589_nm": 1.66, "refractive_index_at_589_nm_by_polarisation": {"at 46° from c": 1.63, "at 14° from b": 1.65, "at 44° from c": 1.68}, "birefringence_at_long_wavelengths": 0.048, "birefringence_at_589_nm": 0.05, "abbe_number": 62, "onset_of_direct_absorption_at_1_per_μm_eV": 5.37, "onset_above_band_gap_eV": 0.04, "onset_of_direct_absorption_at_10_per_μm_eV": 7.15, "direct_absorption_at_589_nm_per_μm": 0, "efficiency_of_an_ideal_solar_cell_0.5_μm_thick_by_direct_absorption_percent": 0.0}, "ground_state": {"method": "r²SCAN+rVV10", "program": "dft", "energy_above_hull_meV_per_atom": 137, "magnetic_order": "none"}, "notes_on_the_results": {"notes": ["Every transition is moved up by 1.35 eV, which makes the least direct gap 5.34 eV, as in HSE06. That is also its band gap.", "The transition across r²SCAN+rVV10's least direct gap, at the zone-boundary point k = (0.5, −0.5, 0), is weak: its Kane energy 2|p|²/m is 0.03 eV, as a mean over polarisations. The first transition at that point whose mean Kane energy is 1 eV or more lies 3.03 eV higher.", "Some polarisation reaches 1 per μm at 5.34 eV, and at 5.72 eV all of them do, a spread of 0.38 eV. The first polarisation lies at 40° from a and the last at 57° from a, 54° apart. In between, the strongest absorption falls back to 0.01 per μm, at 5.53 eV.", "Up to 12 eV, the mean ε₂, smoothed by 0.1 eV, has peaks of 0.14 at 6.1 eV, 0.75 at 7.4 eV and 2.7 at 8.6 eV.", "The remaining notes are on the crystal's structure and ground state.", "Its volume ends 6% smaller than in the measured structure from which it began. The calculation leaves out thermal and zero-point expansion."]}, "run_times": {"this_property": ["HSE06 single point with band energies (72 atoms, 12 k-points, bands at 7 k-points): 27 s on 16 vCPUs (AMD EPYC).", "r²SCAN+rVV10 single point with independent-particle optics (72 atoms, 32 k-points, 251 bands, k·p interpolation between the k-points): 42 s on 16 vCPUs (Intel Xeon).", "r²SCAN+rVV10 single point with independent-particle optics (72 atoms, 32 k-points, 1 k-point for the optics, 102 empty bands): 46 s on 16 vCPUs (Intel Xeon).", "Together these used 31 vCPU-minutes."]}}